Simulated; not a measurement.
{"formula": "Sr5As4", "space_group": "Cmce", "property": "refractive index and optical absorption", "method": {"name": "r²SCAN+rVV10 by independent particles, moved to HSE06's gap, without excitons, local fields, phonons or spin–orbit coupling", "program": "dft", "known_error": "In our tests on 54 crystals with direct gaps over 1.2 eV, it missed the refractive index measured below the gap by 3% on average, while Abbe numbers were about a quarter too high, and absorption near the edge was often only half the measured."}, "notes": ["Local fields, which are strong in a molecule or a molecular ion, would lower the index most along its bonds, and can halve the birefringence.", "The onsets share the error of HSE06's gap. In our tests on 150 semiconductors to which it gave 1 to 4 eV, HSE06 missed the measured gap by 0.3 eV on average, and was up to about 1 eV too narrow in ionic ones.", "Coordinates of k are in the reciprocal axes of the conventional cell."], "caution": "Some of these results are doubtful; see the notes after them.", "structure": {"cell": {"a": 16.074, "b": 8.116, "c": 8.156}, "sites": [["Sr", "4a", 0, 0, 0], ["Sr", "16g", 0.1468, 0.1683, 0.3367], ["As", "8d", 0.1968, 0, 0], ["As", "8f", 0, 0.1105, 0.6103]], "relaxed_in": "r²SCAN+rVV10", "starting_structure": "a calculated one from the Open Quantum Materials Database"}, "values": {"refractive_index_at_long_wavelengths": 2.82, "electronic_permittivity": 7.96, "refractive_index_at_589_nm": 3.16, "refractive_index_at_589_nm_by_polarisation": {"along a": 3.12, "along b": 3.1, "along c": 3.25}, "birefringence_at_long_wavelengths": 0.044, "birefringence_at_589_nm": 0.146, "abbe_number": null, "onset_of_direct_absorption_at_1_per_μm_eV": 1.48, "onset_above_band_gap_eV": 0.44, "onset_of_direct_absorption_at_10_per_μm_eV": 2.7, "direct_absorption_at_589_nm_per_μm": 5.3, "efficiency_of_an_ideal_solar_cell_0.5_μm_thick_by_direct_absorption_percent": 20.2}, "ground_state": {"method": "r²SCAN+rVV10", "program": "dft", "energy_above_hull_meV_per_atom": 0, "magnetic_order": "none"}, "notes_on_the_results": {"notes": ["Every transition is moved up by 0.39 eV, which makes the least direct gap 1.43 eV, as in HSE06. The band gap in HSE06 is 1.04 eV, and without phonons nothing is absorbed between the two.", "The transition across r²SCAN+rVV10's least direct gap, at a point near k = (0, 0.25, 0.19), is weak: its Kane energy 2|p|²/m is 0.01 eV, as a mean over polarisations (0.00 along a, 0.00 along b and 0.03 along c). The first transition at that point whose mean Kane energy is 1 eV or more lies 1.38 eV higher.", "The polarisations' onsets lie close together: their spread, from where one reaches 1 per μm to where all do, is 0.06 eV.", "Up to 8 eV, the mean ε₂, smoothed, has a peak of 13 at 3.9 eV.", "Light of 589 nm lies above the direct gap, so the index there is the real part of a complex one, which we haven't tested and which can change fast with the wavelength. The mean index rises by 0.3830 from 656 to 486 nm, for an Abbe number of 5.6, which doesn't count, since the crystal absorbs at or near those wavelengths.", "Sunlight (AM1.5G) offers 46.0 mA/cm² above the band gap of 1.04 eV, of which a film 500 nm thick on a mirror, with no reflection at its front, absorbs 29.6 by direct transitions. With only the radiative loss of a perfect absorber with that gap, a film's efficiency would be 20.2%. With so indirect a gap a real film also absorbs with a phonon's help, as silicon does, and could be far more efficient.", "The remaining notes are on the crystal's structure and ground state.", "At its size, the gap in r²SCAN+rVV10 is typically 20 to 40% too narrow, by our tests, and can be under half the real one."]}, "run_times": {"this_property": ["HSE06 single point with band energies (18 atoms, 36 k-points, bands at 6 k-points): 41 s on 32 vCPUs (AMD EPYC).", "r²SCAN+rVV10 single point with independent-particle optics, 2 runs (18 atoms, 72 k-points): 27 s (1 k-point for the optics, 79 empty bands) and 5.9 min (144 empty bands) on 16 vCPUs (AMD EPYC).", "Together these used 2.1 vCPU-hours."]}}